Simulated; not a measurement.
{"property": "migration barrier of a dopant or an impurity", "host": "Sc2O3", "host_structure": "bixbyite", "guest": "P", "defect": "interstitial P", "charge": 5, "unpaired_electrons": 0, "choice_of_charge": "A rough first look in r²SCAN tried the charges +5, +3, +1 and −1. This one was taken as the lowest of those over part of the gap. It needn't be the stable one at a given Fermi level.", "definition": "The highest point of the lowest path that was found on which the guest can travel without end in at least one direction, counted from the defect's lowest form (a form is a relaxed local minimum), at a fixed charge and spin. As for diffusion in equilibrium, the path needn't pass through that form, though a guest that starts there has to get out of it first. The guest may take a host atom's site while that atom stays beside it (within 3.3 Å for the lowest form, unless the path has a lower one, and about 4.7 Å on the way, or 0.3 Å more in the larger cell). It leaves out the energy to form the defect, and any trapping at others.", "method": "Plane-wave PAW DFT in our DFT code, on the host's r²SCAN lattice, with the supercell fixed and all atoms free. Forms were relaxed from many starts and joined by climbing-image elastic bands, in r²SCAN at 420 eV, in 80 sites with one mean-value k-point. The search then went on from its low forms and hops in 320 sites with the Γ point. In all it took 168 relaxations and 129 bands in r²SCAN. r²SCAN's barrier is from single points on the deciding structures, at 520 eV with one mean-value k-point. HSE06's adds to each of those the change from r²SCAN to HSE06 in the 80-site cell, where both relaxed the forms and the bands. HSE06 had no search of its own. The barrier has no spin polarisation. Single points at 420 eV, with the searches' k-points, then tested the lowest form and the highest saddle against r²SCAN's triplet and, if that lay under 2.5 eV above, against a start with opposite spins. Warnings about magnetism can come from those. A charged cell has a uniform background, and no correction, which would nearly cancel in a barrier. There is no zero-point, thermal, spin–orbit or added dispersion term.", "known_errors": "Against measured barriers of interstitials, r²SCAN missed 13 in covalent semiconductors, mostly silicon, by 0.11 eV on average (at worst 0.75 too low); 5 of H, Li and He in TiO₂, SnO₂ and In₂O₃ by 0.42 eV on average (at worst 1.15 too low); and 10 loosely measured ones, most in nitrides, by 0.43 eV on average (at worst 1.15 too low). HSE06 did about as well. None was of a halogen or in HfO₂, ZrO₂ or Al₂O₃, and a measured barrier can include trapping or be along a harder direction. The search can miss a lower form or path. A second one, with other random starts and twice the effort, moved 3 of 97 barriers by over 0.1 eV. VASP, on the same structures, came within 0.02 eV of 18 r²SCAN barriers of closed-shell defects in hosts with a gap, on average, and 0.11 at worst.", "doubts": ["Some of these results are doubtful; see the notes after them."], "migration_barrier_eV": {"r2SCAN": 2.35, "HSE06": 2.33}, "r2SCAN_barrier_is_for_travel": "in all three dimensions", "directions": {"about": "These are r²SCAN's as relaxed, and those by extent count from form A. Directions and planes are in the conventional cell, and stand for their equivalents, which together may span more dimensions than one path does. All but the lowest had a lighter search, and so are upper bounds.", "r2SCAN_barriers_by_extent_of_travel_eV": {"in all three dimensions": 2.35}}, "path": {"about": "Structures and energies here are r²SCAN's as relaxed, before the final single points, and energies count from form A. A letter stands for all of a form's copies by symmetry, and a hop may be taken either way. Up to five of the lowest forms are listed, with those on the path. Other atoms than those named may lie well off their sites.", "forms": {"A": {"r2SCAN_energy_eV": 0.0, "is": "P between the sites. Nearest to the guest are 4 O at 1.53 to 1.54 Å."}, "B": {"r2SCAN_energy_eV": 0.35, "is": "P between the sites. Nearest to the guest are 4 O at 1.53 to 1.55 Å."}, "C": {"r2SCAN_energy_eV": 0.44, "is": "P between the sites, with a displaced Sc atom 3.1 Å from it. Nearest to the guest are 4 O at 1.53 to 1.56 Å."}, "D": {"r2SCAN_energy_eV": 0.67, "is": "P 0.8 Å from a site of Sc, with a displaced Sc atom 2.6 Å from it. Nearest to the guest are 4 O at 1.53 to 1.56 Å."}, "E": {"r2SCAN_energy_eV": 0.73, "is": "P 0.8 Å from a site of Sc, with a displaced Sc atom 2.6 Å from it. Nearest to the guest are 4 O at 1.53 to 1.55 Å."}, "F": {"r2SCAN_energy_eV": 1.39, "is": "P between the sites. Nearest to the guest are 5 O at 1.59 to 1.72 Å."}}, "hops": [{"hop": 1, "between": ["B", "A"], "largest_moves": "P by 1.1 Å, O by 1.0 Å and Sc by 0.9 Å", "r2SCAN_energies_along_it_eV": [0.35, 0.61, 1.41, 2.17, 2.35, 1.84, 0.99, 0.28, 0.0], "is_the_highest": true}, {"hop": 2, "between": ["F", "B"], "largest_moves": "Sc by 1.1 Å and P by 0.9 Å", "r2SCAN_energies_along_it_eV": [1.39, 1.51, 0.98, 0.62, 0.35]}, {"hop": 3, "between": ["C", "F"], "largest_moves": "Sc by 0.9 Å, O by 0.8 Å and P by 0.6 Å", "r2SCAN_energies_along_it_eV": [0.44, 0.63, 1.0, 1.53, 1.39]}, {"hop": 4, "between": ["F", "C"], "largest_moves": "Sc by 0.9 Å, O by 0.7 Å and P by 0.5 Å", "r2SCAN_energies_along_it_eV": [1.39, 1.44, 0.98, 0.63, 0.44]}], "a_sequence_of_hops_that_repeats": [1, 2, 3, 4, 2, 1], "at_the_highest_saddle": "Nearest to the guest are 4 O at 1.55 to 1.68 Å and 1 O at 2.04 Å."}, "r2SCAN_as_relaxed_by_sites_in_the_supercell_eV": {"80": 3.01, "320": 2.35, "80, for the larger cell's form and saddle": 3.01}, "structures": {"about": "The cells are the host's r²SCAN ones. The atoms are those within 4.5 Å of the guest, in Å from it, as r²SCAN relaxed them. The saddle needn't lie beside the lowest form.", "space_group": "Ia-3 (206)", "conventional_cell_ang": [[9.835, 0.0, 0.0], [0.0, 9.835, 0.0], [0.0, 0.0, 9.835]], "supercell_ang": [[-9.835, 9.835, 9.835], [9.835, -9.835, 9.835], [9.835, 9.835, -9.835]], "lowest_form": ["P 0.00 0.00 0.00", "O -0.84 -0.88 0.93", "O 0.84 -0.88 -0.93", "O -0.96 0.83 -0.87", "O 0.96 0.83 0.87", "O -1.34 1.85 1.48", "O 1.34 1.85 -1.48", "Sc 0.00 -2.76 0.00", "Sc 0.00 2.76 0.00", "Sc -2.76 0.53 0.44", "Sc 2.76 0.53 -0.44", "Sc -0.13 0.60 2.78", "Sc 0.13 0.60 -2.78", "O -1.29 -3.08 -1.55", "O 1.29 -3.08 1.55", "O 1.22 -0.83 3.38", "O -1.22 -0.83 -3.38", "O 3.53 -0.37 1.16", "O -3.53 -0.37 -1.16", "Sc -2.18 -2.10 2.54", "Sc 2.18 -2.10 -2.54", "O -1.42 -3.54 1.20", "O 1.42 -3.54 -1.20", "O -3.59 -0.90 1.54", "O 3.59 -0.90 -1.54", "O -1.47 -0.50 3.73", "O 1.47 -0.50 -3.73", "Sc 2.79 -1.96 2.46", "Sc -2.79 -1.96 -2.46", "O 1.03 3.97 1.13", "O -1.03 3.97 -1.13", "O 0.99 1.87 3.78", "O -0.99 1.87 -3.78"], "highest_saddle": ["P 0.00 0.00 0.00", "O 0.50 0.87 -1.18", "O 0.51 -1.28 0.72", "O -1.06 0.77 0.86", "O -1.04 -0.88 -0.98", "O 1.55 0.88 1.00", "Sc -0.93 -0.62 2.58", "Sc 2.81 -0.16 -0.12", "Sc -1.00 2.62 -0.30", "Sc -0.94 -2.80 -0.06", "Sc -0.89 0.28 -2.81", "Sc -3.01 -0.15 -0.16", "O -2.27 1.38 -1.47", "O -2.28 -1.61 1.21", "O 2.65 -1.68 -1.45", "O 0.41 3.33 1.07", "O -0.11 0.98 3.46", "Sc 1.38 2.24 2.60", "Sc 1.67 2.38 -2.35", "Sc 1.66 -2.71 2.02", "O 3.20 1.14 -1.64", "O 3.23 -1.49 1.34", "O 0.44 -3.57 -1.41", "O 0.48 -1.71 3.47", "O -0.05 -1.32 -3.69", "O 0.09 3.61 -1.63", "O 0.49 1.39 -3.79", "O 0.06 -3.90 1.29", "Sc 1.52 -2.61 -2.94", "O -2.29 3.63 0.83"]}, "notes_on_the_results": {"doubts": ["r²SCAN's barrier changed by -0.66 eV from the smaller supercell to the larger, so it may not be converged in the cell's size."]}, "warnings_in_any_run_including_those_set_aside": {"cutoff_below_recommended": "The cutoff of 420 eV is below the recommended 500 eV.", "lost_moment": "An atom or the cell lost its initial magnetic moment.", "changed_spin": "The magnetic moment of an atom or the cell changed by 0.1 Bohr magnetons between two SCF runs.", "barrier_in_doubt": "The path is highest at an end point, so it has no barrier, to the accuracy of force_tolerance.", "neb_end_point": "The first end point is at least 0.020 eV higher than another geometry on the same side of the energy maximum, so the barrier from this end point is underestimated."}, "run_times": ["a first look at one charge, with several r²SCAN relaxations side by side, in our DFT code (81 atoms): 275 s on 16 vCPUs (AMD EPYC).", "a stretch of the search, which is many r²SCAN relaxations and elastic bands, in our DFT code, 4 runs (81 to 321 atoms): 1,123 to 6,295 s each on 16 vCPUs (AMD EPYC).", "r²SCAN single point, in our DFT code, 2 runs (81 atoms): 17 to 18 s each on 16 vCPUs (AMD EPYC).", "r²SCAN single point, at the higher cutoff and on the finer mesh, in our DFT code, 2 runs (321 atoms): 171 to 186 s each on 16 vCPUs (AMD EPYC).", "relaxations in r²SCAN and then in HSE06, in our DFT code (81 atoms): 77 s on 16 vCPUs (AMD EPYC).", "elastic bands in r²SCAN and then in HSE06, with their ends' relaxations, in our DFT code (81 atoms): 362 s on 16 vCPUs (AMD EPYC).", "HSE06 single point, in our DFT code (81 atoms): 64 s on 16 vCPUs (AMD EPYC).", "r²SCAN single points that test a closed shell against spin-polarised states, in our DFT code, 3 runs (81 to 321 atoms): 53 to 351 s each on 16 vCPUs (AMD EPYC, Intel Xeon)."]}